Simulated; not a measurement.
{"formula": "CoTa2O6", "space_group": "P4_2/mnm", "property": "relaxed structure and ground state", "method": {"name": "PBE0", "program": "dft", "in_general": "The crystal is relaxed with density functional theory in a plane-wave PAW code, using PBE0, a hybrid functional with a quarter of exact exchange, with spin. DFT starts from a learned potential's guess (PET-MAD or PET-OMat) where that lies near the starting structure, and from the starting structure too where the guess goes far. A few collinear magnetic orders are tried wherever a moment survives, and the relaxation keeps the starting symmetry unless such an order lowers it. All this is at 0 K, for perfectly ordered crystals, without zero-point energy, spin–orbit coupling, a Hubbard U or long-range dispersion forces. Here r²SCAN relaxes each crystal first and searches its magnetic orders. PBE0 then relaxes it again on a coarser k-mesh, and its energy is corrected to the usual mesh by the change that r²SCAN shows between the two. In HSE06, where we tested it, that leaves an error of about 2 meV per atom in an insulator, and up to 20 in a metal. Where both functionals give a crystal no moments and a gap of over 0.15 eV, and r²SCAN shows that the coarser mesh displaces its structure, that is corrected in the same way.", "caveats": ["The hcp Co that was compared keeps the crystal's symmetry. In our tests in HSE06, a state of its d orbitals with lower symmetry lay up to 0.11 eV per atom below that, though still above fcc Co."]}, "notes": ["The hcp Co that was compared keeps the crystal's symmetry. In our tests in HSE06, a state of its d orbitals with lower symmetry lay up to 0.11 eV per atom below that, though still above fcc Co."], "values": {"volume_Å3_per_atom": 11.45, "density_g_per_cm3": 8.33, "formation_energy_eV_per_atom": -2.682, "band_gap_eV": 4.74, "least_direct_gap_eV": 4.77, "magnetic_order": "antiferromagnetic", "net_spin_moment_μB_per_formula_unit": 0.0, "largest_atomic_spin_moment_μB": 2.64}, "structure": {"cell": {"a": 4.747, "c": 9.147}, "sites": [["Co", "2a", 0, 0, 0], ["Ta", "4e", 0, 0, 0.3309], ["O", "4f", 0.3123, 0.3123, 0], ["O", "8j", 0.2953, 0.2953, 0.3228]], "relaxed_in": "PBE0", "starting_structure": "a measured one from the Crystallography Open Database", "before_relaxation": {"space_group": "P4_2/mnm", "cell": {"a": 4.736, "c": 9.171}, "sites": [["Co", "2a", 0, 0, 0], ["Ta", "4e", 0, 0, 0.3304], ["O", "4f", 0.3109, 0.3109, 0], ["O", "8j", 0.2967, 0.2967, 0.3255]]}}, "measured": ["Measured at an unlisted temperature: a = 4.736 Å and c = 9.171 Å (Reimers et al., Journal of Solid State Chemistry 83, 20, 1989; COD 1530640). The relaxed volume is 0.2% larger. In the measured cell, the relaxed fractional coordinates put every atom within 0.03 Å of its measured place."], "notes_on_the_results": {"notes": ["Relaxed CoTa₂O₆: space group P4_2/mnm, 18 atoms in the primitive cell, 11.45 Å³ per atom, 8.33 g/cm³", "Neighbours: Co has 6 O (2 at 2.10 and 4 at 2.13 Å) [CoO₆ octahedron, angles 81 to 99°]. Ta has 6 O (2 at 1.97, 2 at 1.98 and 2 at 2.00 Å) [TaO₆ octahedron, angles 78 to 96°]. O1 has 2 Ta at 2.00 Å and 1 Co at 2.10 Å. O2 has 2 Ta at 1.97 and 1.98 Å and 1 Co at 2.13 Å. The shortest Co–Ta distance is 3.03 Å and Ta–Ta 3.09 Å.", "Formation energy: −2.682 eV per atom, from ferromagnetic fcc Co (space group Fm-3m; PBE0 puts this form 130 meV per atom lower than hcp Co), bcc Ta (space group Im-3m) and O₂ molecules.", "Magnetism: antiferromagnetic, with no net moment. Spins are opposed in half of the Co–Co pairs at 4.75 Å and in half at 5.67 Å. The spins form (100) layers 2.4 Å apart, two up and two down. The moments within atomic spheres, whose radii are about 0.4 of each atom's shortest bond and so grow with it, are Co ±2.64 μB. r²SCAN searched the magnetic orders from six collinear starts, and its best with opposed spins was then relaxed in PBE0, as were parallel spins. In PBE0 it lies 2.0 meV per Co below them. In r²SCAN itself, the best order with opposed spins lies 4.2 meV per Co below parallel spins.", "r²SCAN had relaxed the crystal to 11.41 Å³ per atom.", "Band gap (PBE0): 4.74 eV, indirect. The least direct gap is 4.77 eV. That is in the zone of the magnetic cell, which is twice as large as the crystal's primitive cell and folds its bands. On this structure r²SCAN's gap is 1.75 eV, and direct."]}, "run_times": {"this_calculation": ["r²SCAN single point, 11 runs: from 5 s (18 atoms, 36 k-points, light settings) to 25 s (36 atoms, 18 k-points, spin-polarised, light settings) on 4 vCPUs (AMD EPYC), summing to 2.3 min.", "r²SCAN single point, 5 runs (36 atoms, spin-polarised): from 7 s (3×3×3 k-mesh, light settings) to 2.2 min (90 k-points) on 16 vCPUs, summing to 3.7 min.", "r²SCAN relaxation (18 atoms, 75 k-points, spin-polarised, 5 steps): 7 s on 16 vCPUs (AMD EPYC).", "PBE0 single point, 2 runs (spin-polarised): 29 s (18 atoms, 32 k-points) and 87 s (36 atoms, 16 k-points) on 16 vCPUs.", "PBEsol+U single point, 4 runs (spin-polarised): from 5 s (18 atoms, 18 k-points) to 20 s (36 atoms, 12 k-points) on 4 vCPUs (AMD EPYC), summing to 47 s.", "PBEsol+U search for the lowest filling of the orbitals, 2 runs (spin-polarised, light settings): 35 s (18 atoms, 18 k-points) and 2.4 min (36 atoms, 12 k-points) on 4 vCPUs (AMD EPYC).", "PBE0 single point, 2 runs (spin-polarised): 66 s (18 atoms, 32 k-points) and 14 min (36 atoms, 16 k-points) on 16 vCPUs.", "PBE0 relaxation, 2 runs (spin-polarised, 5 steps): 2.3 min (18 atoms, 32 k-points) and 3.4 min (36 atoms, 16 k-points) on 16 vCPUs.", "r²SCAN single point with band energies, 3 runs (36 atoms, 90 k-points, spin-polarised): from 32 s (bands at 7 k-points) to 2.3 min (bands at 24 k-points) on 16 vCPUs, summing to 4.2 min.", "PBE0 single point with band energies (36 atoms, 45 k-points, bands at 5 k-points, spin-polarised): 2.0 min on 32 vCPUs (AMD EPYC).", "Together these used 9.7 vCPU-hours."]}}